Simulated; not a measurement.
{"formula": "Li3PbF7", "space_group": "Cm", "property": "orbital make-up of the electronic states", "method": {"name": "r²SCAN, with Löwdin's projections of the states", "program": "our DFT code", "known_error": "In our tests on 61 crystals, our DFT code and VASP agreed within 0.05 eV on a centre and 1 point on a share nine times in ten, but another choice of orbitals often changes a share by 10 to 60% of itself, and typically moves a centre by 0.1 eV, or by 0.3 for an early metal's d and 0.7 for a metal's p."}, "notes": ["Our DFT code projects the states on free atoms' orbitals, made orthogonal by Löwdin's method, and our own script averages over energy, so counts and shares are approximate.", "A shell's centre is the mean energy of the middle 80% of its filled states, over all its element's atoms, and its marks are the means around their 10% and 90% points. Its count includes its share of the bonds, so a formally empty shell has one too.", "What a shell has below the lowest energy that is counted, as in the 2s bands of N, O and F, is left out, so its count can be short.", "Energies are from the valence-band top, and states are counted down to −12 eV, or −17 for Pb 6s. A shell may have gaps between its marks, so its centre is a mean and needn't be a level. Weight in a distant band can pull a mark far out, and the centre too.", "The shares of the highest filled and the lowest empty state are means over any states that are degenerate with them. Those within 0.3 eV can differ, since a flatter band nearby can outweigh that state.", "The rest of the states lies in shells that aren't named, such as most elements' outer s, or in no orbital, as between the atoms. Most metals' empty p shells aren't projected on, so their neighbours' counts and shares take in part of that weight.", "These states are calculated without spin–orbit coupling, which would split Pb 6p.", "The remaining notes are on the crystal's structure and ground state.", "The gap of a halide in r²SCAN is typically 25 to 35% too narrow, by our tests."], "values": {"filled_shells": {"Pb 6s": {"electrons_per_atom": 0.8, "centre_eV": -6.21, "lower_mark_eV": -6.3, "upper_mark_eV": -6.1}, "Pb 6p": {"electrons_per_atom": 0.7, "centre_eV": -3.09, "lower_mark_eV": -3.5, "upper_mark_eV": -1.9}, "F 2p": {"electrons_per_atom": 5.6, "centre_eV": -1.56, "lower_mark_eV": -3.3, "upper_mark_eV": -0.5}}, "shares_within_0.3_eV_of_the_valence_band_top_percent": {"F 2p": 99}, "shares_within_0.3_eV_of_the_conduction_band_bottom_percent": {"Pb 6s": 40, "F 2p": 39, "the rest": 21}, "shares_of_the_highest_filled_state_percent": {"F 2p": 100}, "shares_of_the_lowest_empty_state_percent": {"Pb 6s": 38, "F 2p": 36, "the rest": 26}}, "structure": {"cell": {"a": 6.438, "b": 7.868, "c": 5.599, "beta": 117.85}, "sites": [["Li", "2a", 0, 0, 0], ["Li", "4b", 0.0919, 0.248, 0.679], ["Pb", "2a", 0.5196, 0, 0.1324], ["F", "2a", 0.164, 0, 0.7887], ["F", "2a", 0.303, 0, 0.3125], ["F", "2a", 0.6743, 0, 0.8752], ["F", "4b", 0.2358, 0.3318, 0.4449], ["F", "4b", 0.4513, 0.2486, 0.9498]], "relaxed_in": "r²SCAN", "starting_structure": "a calculated one from the Alexandria database"}, "ground_state": {"method": "r²SCAN", "program": "our DFT code", "energy_above_hull_meV_per_atom": 71, "magnetic_order": "none"}, "run_times": {"this_property": ["Our DFT code, r²SCAN single point with density of states (11 atoms, 180 k-points, 1,584-point k-mesh for the density of states): 40 s on 16 vCPUs (Intel Xeon)."]}}